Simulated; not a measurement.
{"formula": "Tl2SnClF5", "space_group": "I4mm", "property": "electric field gradients and quadrupole couplings", "method": {"name": "r²SCAN+rVV10", "program": "dft", "known_error": "In our tests on 74 crystals, 83 quadrupole couplings of various elements lay typically 10% from the measured ones, and within 25% four times in five, though small ones can be far off."}, "notes": ["The gradients are for atoms at rest. Vzz is the tensor's principal value of largest size. A coupling is the size of eQVzz/h, for the isotope's tabulated quadrupole moment Q (Stone, IAEA, INDC(NDS)-0833, 2021). A site's number counts its element's sites in the structure's order.", "Spin–orbit coupling is left out, which can move the gradients at and beside Tl and Sn. In our tests it moved some heavy elements' by next to nothing, and Bi's in Bi₂Se₃ by over half.", "We haven't compared a gradient at Tl with measurement, so the known error doesn't cover it.", "The remaining notes are on the crystal's structure and ground state.", "Without spin–orbit coupling, the gap in r²SCAN+rVV10 of a halide of Tl or Pb is typically about 10% too narrow.", "With spin–orbit coupling a gap in r²SCAN+rVV10 is usually too narrow, so it needn't be nearer the real one than the gap without."], "caution": "The crystal's structure or ground state is in some doubt; see the notes after the results.", "structure": {"cell": {"a": 6.462, "c": 8.181}, "sites": [["Tl", "4b", 0, 0.5, 0], ["Sn", "2a", 0, 0, 0.2463], ["Cl", "2a", 0, 0, 0.9527], ["F", "2a", 0, 0, 0.4858], ["F", "8c", 0.2166, 0.2166, 0.2466]], "relaxed_in": "r²SCAN+rVV10", "starting_structure": "a calculated one from the Alexandria database"}, "values": {"sites": {"Tl": {"Vzz_1e21_V_per_m2": -7.36, "asymmetry": 0.07}, "Sn": {"Vzz_1e21_V_per_m2": -0.87, "asymmetry": 0.0}, "Cl": {"Vzz_1e21_V_per_m2": 13.4, "asymmetry": 0.0, "Vzz_axis": "along c (towards a neighbouring Sn)", "isotope": "35Cl", "quadrupole_coupling_size_MHz": 26.4, "highest_NQR_line_MHz": 13.2}, "F1": {"Vzz_1e21_V_per_m2": 9.93, "asymmetry": 0.0}, "F2": {"Vzz_1e21_V_per_m2": 9.16, "asymmetry": 0.14}}}, "ground_state": {"method": "r²SCAN+rVV10", "program": "dft", "energy_above_hull_meV_per_atom": 46, "magnetic_order": "none"}, "notes_on_the_results": {"notes": ["By Löwdin's projections, Cl's p orbital along the axis of Vzz holds 1.63 electrons, and the two across it 1.85 each on average. These counts move charge from anions to cations, so they compare only between sites with like neighbours, and to about 0.03 electron. In our tests such counts followed large changes of a gradient, but not always those of about 10%.", "The remaining notes are on the crystal's structure and ground state.", "The crystal's strongest bonds, judged by their lengths, formed layers before its relaxation, and now form a three-dimensional network."]}, "run_times": {"this_property": ["r²SCAN+rVV10 single point with electric field gradients (9 atoms, 6×6×6 k-mesh): 29 s on 4 vCPUs (Intel Xeon).", "r²SCAN+rVV10 single point (9 atoms, 6×6×6 k-mesh): 28 s on 4 vCPUs (Intel Xeon).", "Together these used 3.8 vCPU-minutes."]}}